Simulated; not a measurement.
{"formula": "Sr2InTaO6", "space_group": "P2_1/c", "property": "point defect", "of": {"defect": "Ta vacancy"}, "method": {"name": "HSE06 supercell at one k-point, with the atoms held where r²SCAN left them after a search in PBEsol, and corrected for its size, with a higher spin's energy counted from its closed shell's by a second code", "program": "VASP 6.6.1, with our DFT code for the band gap and the permittivities, our DFT code for the energy of a higher spin against its closed shell, and pydefect 0.10.1 for the correction", "known_error": "This sort of defect wasn't checked systematically, but donors' levels deeper than 0.1 eV were 0.3 eV from measured ones on average, and anion vacancies' 0.5 eV; it binds localised holes less deeply than our study in r²SCAN, by up to 2 eV in the widest gaps. None of those checks against measurement had a state whose energy was counted from its closed shell's by a second code, as one is here."}, "notes": ["Charges from +3 to −5 were calculated, in a supercell of 80 atoms whose images lie 11.5 Å apart. There, at one mean-value k-point, away from Γ, VASP relaxed 83 defect structures with PBEsol, and then, with r²SCAN, the best at each charge that the defect held. A relaxation stops, often at its first step in the second functional, once it is predicted to gain under 4 meV more in the first or 8 meV in the second, and that gain is counted. One that runs out of steps may have up to 50 meV left. The size correction (after Kumagai and Oba) uses a static permittivity of 20 to 23 by axis.", "In such a compound of Ta, HSE06's gap may be too wide as well as too narrow, and the levels' depths err with it.", "The remaining notes are on the crystal's structure and ground state.", "In a wide-gap oxide of Ti, V, Nb, Ta, Mo or W, the gap in r²SCAN is typically 0 to 15% below the measured edge of absorption, by our tests."], "caution": "Some of these results are doubtful; see the notes after them.", "values": {"host_band_gap_eV": 5.84, "stable_charges": null, "transition_levels": [{"charges": "+3/+2", "above_valence_band_eV": 1.13, "below_conduction_band_eV": 4.71}, {"charges": "+2/-1", "above_valence_band_eV": null, "below_conduction_band_eV": null}, {"charges": "-1/-5", "above_valence_band_eV": null, "below_conduction_band_eV": null}]}, "structure": {"cell": {"a": 5.735, "b": 5.766, "c": 9.933, "beta": 125.19}, "sites": [["Sr", "4e", 0.2555, 0.0292, 0.7496], ["In", "2a", 0, 0, 0], ["Ta", "2d", 0.5, 0, 0.5], ["O", "4e", 0.1913, 0.0158, 0.2606], ["O", "4e", 0.2623, 0.7064, 0.0352], ["O", "4e", 0.3327, 0.2264, 0.0375]], "relaxed_in": "r²SCAN", "starting_structure": "a measured one from the Crystallography Open Database"}, "ground_state": {"method": "r²SCAN", "program": "our DFT code", "energy_above_hull_meV_per_atom": 0, "magnetic_order": "none"}, "notes_on_the_results": {"notes": ["VASP then ran HSE06 on ten of the defect's structures and on the perfect cell, with the atoms held. Those are the states that were stable in r²SCAN or might become so, and the hybrid hasn't tested any other charge. The valence-band top is the perfect cell's highest level, moved by r²SCAN's step from its k-point to the true top, and the gap of 5.8 eV is HSE06's by our DFT code. These values leave out spin–orbit coupling, which narrows the ground state's gap by 0.03 eV.", "The study in r²SCAN has these doubts. The closed shell at a charge of +1 came out unstable beside a stable open one, from whose structure it wasn't started. So a lower form or spin of it may have been missed, and its energy and levels aren't settled. By this method a hole also traps itself in the perfect crystal, by 0.59 eV, so no more than the rest of its depth binds it to the defect. The hybrid ran only on its structures, so a level beside a charge of +1 isn't settled here either.", "A hybrid can put a charge's structures and spins in another order than r²SCAN does, and tends to favour bonds between anions. So any other one that r²SCAN had relaxed was to be repeated too, if by r²SCAN's differences of energy it would come within 0.2 eV of being stable in HSE06, or within 0.8 eV where it has more such bonds than r²SCAN's choice. None came so near.", "As the Fermi level rises through the gap, the defect's charge seems to go from +3 to +2, then −1, then −5. (+3/+2) lies 1.13 eV above the valence-band top and 4.71 eV below the conduction-band bottom. (+2/−1) isn't settled, and came out 1.75 eV above the valence-band top and 4.09 eV below the conduction-band bottom. It takes more than one electron at once (negative U), and there the charge +1 lies 0.16 eV higher and 0 lies 0.18 eV higher.", "At a charge of −5, its 6 nearest O (at first 1.99 Å away) move about 0.2 Å outwards. At a charge of −1, one O atom nearby moves 1.6 Å, and then has 2 O at 1.48 Å. At a charge of +2, with one unpaired electron and 73% of the atoms' spin on two O, one O atom nearby moves 1.7 Å, and then has 1 O at 1.40 Å, while one other O atom moves 1.7 Å, and 5 atoms have between them formed 3 O–O bonds of 1.40 to 1.46 Å. At a charge of +3, with two unpaired electrons and 76% of the atoms' spin on four O, one O atom nearby moves 1.6 Å, and then has 2 O at 1.38 Å, while 2 other O atoms move 1.0 to 1.4 Å, and 5 atoms have between them formed 3 O–O bonds of 1.36 to 1.39 Å.", "Where a closed shell's last filled and first empty orbitals lay close in energy and were at least partly localised, our DFT code relaxed it in r²SCAN both without spin and as a triplet. For the charge of +3, where they lay 0.10 eV apart, the triplet was then relaxed in VASP too, and there it lies 0.50 eV lower than the closed shell, and so takes its place. Our DFT code then ran HSE06 on both spins, each held at its own structure in r²SCAN. The higher spin's energy is VASP's for the closed shell plus our DFT code's difference, and its atoms' spins are our DFT code's, by Hirshfeld's partition. In HSE06 the triplet at +3 is 0.87 eV lower than the closed shell, and takes its place. No state with opposed spins and no net moment was sought.", "At a charge of +2, HSE06 leaves a force of 2.0 eV/Å, net of any in the perfect cell, on an atom, so that state might gain up to some tenths of an eV by relaxing.", "At a charge of −3 or above, the vacancy's holes can bond the anions around it in many ways. So further starting structures brought those anions together, or moved one towards the empty site. The most promising new structures, if any, were also relaxed in r²SCAN, and count where it finds them clearly lower. A still lower one isn't ruled out. At a charge of −5 the correction for the cell's size is 3.5 eV. It takes the charge as a point, and hasn't been tested here at so high a charge, so what rests on that state is less sure than usual.", "Each charge's spin was chosen at a k-point that splits degenerate levels, and in PBEsol unless another came close there or a triplet was run as above, so a higher one may be the true one. Only the nearest neighbours are listed, so longer bonds may be left out.", "Separate calculations, on this crystal or similar ones, suggest that, at a charge of −2, −3, −4 or −5, the vacancy may have a lower structure than this search found, in which an atom of another element has left its own site for the empty one. So the values that this is estimated to change most aren't given, and others may be off by some tenths of an eV. The other values and notes are for the structures that were found, which may persist behind a barrier that wasn't calculated."]}, "run_times": {"this_property": ["Our DFT code, r²SCAN single point (20 atoms, 36 k-points): 16 s on 4 vCPUs (Intel Xeon).", "Our DFT code, HSE06 single point with band energies (20 atoms, 24 k-points, bands at 6 k-points): 62 s on 16 vCPUs (AMD EPYC).", "Our DFT code, r²SCAN single point with band energies (20 atoms, 64 k-points, bands at 4 k-points): 21 s on 4 vCPUs (Intel Xeon).", "Our DFT code, r²SCAN DFPT Γ-point phonons, permittivity and Born charges with their ground state (20 atoms, 36 k-points, further k-points of its own for the field's response): 56 s on 16 vCPUs (AMD EPYC).", "pydefect, finite-size charge corrections, 116 runs: 1 to 4 s each on 4 vCPUs, summing to 3.5 min.", "Our DFT code, r²SCAN relaxation of a supercell's atoms, to compare its spins, 2 runs (79 atoms, 1 k-point): 2.2 min (4 steps) and 16 min (spin-polarised, 11 steps) on 4 vCPUs (Intel Xeon).", "Our DFT code, HSE06 single point of a supercell, to compare its spins, 2 runs (79 atoms, 1 k-point): 4.3 min and 24 min (spin-polarised) on 4 vCPUs (Intel Xeon).", "Its runs, timed or not, include those on the perfect crystal, and the semilocal search for the defect's structures."]}}